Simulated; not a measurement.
{"formula": "Ti6InBi", "space_group": "Amm2", "property": "a calculation that gave no result", "of": {"calculation": "small strains"}, "method": {"name": "small strains, for the crystal as relaxed in r²SCAN", "program": "The DFT code for the ground state"}, "notes": ["The remaining notes are on the crystal's structure and ground state.", "r²SCAN can give a metal moments that are too large, or that the real one lacks, and can choose the wrong order."], "caution": "The crystal's structure or ground state is in some doubt; see the notes after the results.", "structure": {"cell": {"a": 4.773, "b": 6.231, "c": 9.963}, "sites": [["Ti", "2a", 0, 0, 0], ["Ti", "2b", 0.5, 0, 0.2654], ["Ti", "4d", 0, 0.2572, 0.2222], ["Ti", "4e", 0.5, 0.2624, 0.0423], ["In", "2a", 0, 0, 0.4633], ["Bi", "2b", 0.5, 0, 0.8012]], "relaxed_in": "r²SCAN", "starting_structure": "a calculated one from the Alexandria database"}, "ground_state": {"method": "r²SCAN", "program": "dft", "energy_above_hull_meV_per_atom": 9, "magnetic_order": "antiferromagnetic"}, "notes_on_the_results": {"notes": ["A strained cell's electrons did not reach self-consistency.", "The remaining notes are on the crystal's structure and ground state.", "The crystal's relaxation moved far from the starting structure.", "The crystal lies 9 meV per atom above another structure of this formula, one from OQMD in space group Pm-3."]}, "run_times": {"this_calculation": ["r²SCAN relaxation in a fixed cell for the elastic constants, 4 runs (16 atoms, 910 k-points, spin-polarised): from 3.9 min (9 steps) to 14 min (21 steps) on 16 vCPUs, summing to 32 min.", "r²SCAN relaxation in a fixed cell for the elastic constants, with its SCF unconverged, 4 runs (16 atoms, 910 k-points, spin-polarised): 25 to 96 min each on 16 vCPUs, summing to 4.0 h.", "Together these used 73 vCPU-hours."]}}